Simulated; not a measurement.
{"material": "amorphous Hf₆₃Ti₁₉Al₁₈ oxide", "family": "amorphous high-κ oxides", "design": {"base": "Hf", "second": "Al", "second_percent": 18, "third": "Ti", "third_percent": 19, "fourth": null, "fourth_percent": 0, "nitrogen": 0}, "nominal_atomic_percent": {"Al": 6.19, "Hf": 21.65, "O": 65.64, "Ti": 6.53}, "method": "One cell of this glass, which learned potentials quenched from the melt and DFT then relaxed. One cell's values scatter about the glass's. Springs kept the hot anions from pairing. So fast a quench leaves more disorder than a real glass has, and the composition may really crystallise or unmix. VASP then calculated the cells in r²SCAN+rVV10 at one k-point, without spin. A cell counts as relaxed if no force is over 0.15 eV/Å. A learned potential proposes how the ions follow a strain or a field, and directions in which it slides are pinned. That can leave one cell's modulus a fifth too high. The moduli are Voigt's averages, an upper bound. Neighbours are counted within 1.32 times the cation's usual distance to its three nearest anions, and their means are over the cations. The mean bond length averages each kind of bond's median. The formation energy is from the elements' crystals and molecules, whose runs had their own cutoff and k-meshes, with no correction. The electrons' responses are plain r²SCAN's. The spectrum is of independent electrons on a finer mesh, with the empty bands raised by HSE06's shift. Tauc's line is fitted where α is 30,000 to 200,000 per cm, and no gap is given where it ends well below the cells' lowest transitions. The index is at 633 nm, from ε∞ in a finite field, with that spectrum's dispersion.", "check_against_measurements": {"summary": "Against measurements on dense films and bulk glasses of oxides and oxynitrides, this method's mean error, and its root-mean-square error in a change, were: density 1% low and 5% (45 cases); Young's modulus 18% low and 21% (29 cases); index 1% high and 3% (34 cases); dielectric constant κ 3% low and 37% (76 cases); Tauc gap 13% low and 23% (31 cases, and 1 with no value). Over amorphous materials of all sorts, they were 1% high and 2% for 50 bond lengths, and 1% high and 13% for 53 coordination numbers. No formation energy or thermal conductivity was compared.", "properties": {"density": {"bar": "met", "least_change_taken_as_resolved": "12%"}, "Young's modulus": {"bar": "missed, with an error in a change of 21% (23% among films), against a bar of 11% and 64% for predicting no change", "least_change_taken_as_resolved": "26%"}, "refractive index": {"bar": "missed, with an error in a change of 4.1% among films, against a bar of 3.5% and 19% for predicting no change", "least_change_taken_as_resolved": "7%"}, "dielectric constant κ": {"bar": "missed, with an error in a change of 37% (45% among films), against a bar of 15% and 90% for predicting no change", "least_change_taken_as_resolved": "57%"}, "Tauc gap": {"bar": "missed, with an error in a change of 23%, against a bar of 9% and 39% for predicting no change", "least_change_taken_as_resolved": "26%"}, "mean bond length": {"bar": "missed, with an error in a change of 2.7% among films, against a bar of 2% and 22% for predicting no change", "least_change_taken_as_resolved": "4%"}, "mean coordination number": {"bar": "missed, with an error in a change of 13% (15% among films), against a bar of 10% and 69% for predicting no change", "least_change_taken_as_resolved": "17%"}}}, "atoms_in_the_cell": {"Al": 6, "Hf": 21, "O": 63, "Ti": 6}, "density_g_per_cm3": 7.745, "youngs_modulus_gpa": 111.153, "mean_coordination": 6.03, "mean_bond_length_angstrom": 2.03, "formation_energy_ev_per_atom": -3.574, "static_dielectric_constant": 23.29, "refractive_index": 2.108, "tauc_gap_ev": 4.172, "bulk_modulus_gpa": 101.253, "shear_modulus_gpa": 42.198, "electronic_dielectric_constant": 4.297, "hse06_gap_between_levels_at_gamma_ev": 4.055, "failures": [], "structure_from_the_learned_potential": {"cubic_cell_side_angstrom": 10.418, "positions_angstrom": {"Al": [[9.729, 6.66, 5.404], [9.766, 4.732, 8.073], [1.151, 7.588, 7.572], [2.211, 9.497, 1.436], [0.777, 9.125, 4.988], [8.679, 4.187, 3.705]], "Hf": [[7.947, 2.057, 6.483], [3.141, 3.819, 1.366], [10.396, 7.042, 10.415], [4.342, 7.548, 6.41], [5.094, 0.842, 6.789], [1.309, 1.798, 6.759], [5.175, 5.86, 3.823], [1.617, 4.723, 5.428], [10.386, 3.924, 1.063], [6.866, 8.99, 4.869], [2.508, 4.669, 8.714], [0.517, 1.509, 3.365], [7.267, 3.828, 9.527], [8.2, 1.246, 0.986], [6.697, 9.48, 9.043], [5.013, 1.314, 1.004], [1.94, 6.875, 2.804], [9.719, 9.948, 8.201], [3.427, 10.211, 4.165], [5.862, 2.304, 4.04], [2.803, 10.102, 8.686]], "O": [[7.785, 2.97, 4.707], [1.059, 6.513, 6.111], [10.023, 10.152, 4.101], [1.538, 3.745, 10.138], [9.47, 5.209, 9.804], [3.17, 10.244, 0.205], [4.726, 10.109, 2.588], [2.761, 8.4, 7.546], [10.379, 7.659, 3.926], [6.063, 5.921, 6.277], [8.393, 3.548, 7.815], [1.699, 0.291, 5.359], [7.125, 5.273, 3.396], [1.085, 5.877, 1.165], [1.005, 0.648, 8.52], [9.111, 5.105, 2.128], [1.463, 2.871, 2.071], [6.535, 2.09, 10.224], [7.096, 0.547, 7.626], [1.223, 6.191, 8.724], [0.597, 8.567, 9.143], [9.226, 6.14, 7.166], [3.721, 5.259, 10.318], [4.836, 10.255, 8.57], [8.322, 8.372, 8.381], [4.462, 2.673, 2.467], [7.758, 9.083, 3.121], [2.039, 0.297, 2.68], [0.748, 3.811, 7.456], [8.18, 7.654, 5.503], [6.022, 7.212, 2.131], [9.775, 0.215, 1.743], [0.813, 8.403, 1.535], [5.115, 4.051, 4.71], [5.913, 2.706, 6.6], [6.153, 8.327, 7.172], [2.344, 8.42, 4.285], [0.135, 8.777, 6.617], [3.101, 3.923, 6.825], [3.606, 5.978, 5.323], [5.398, 7.825, 9.97], [6.581, 5.081, 0.583], [3.328, 8.098, 1.706], [1.014, 2.739, 4.947], [9.713, 1.115, 6.76], [6.713, 0.612, 5.163], [5.463, 4.154, 8.551], [5.34, 7.774, 4.507], [8.758, 7.541, 1.133], [4.223, 1.479, 4.916], [9.731, 4.965, 4.889], [4.086, 6.144, 7.974], [4.451, 9.576, 5.831], [9.418, 2.713, 2.687], [3.751, 5.572, 2.493], [8.504, 0.059, 9.74], [1.575, 5.132, 3.573], [3.167, 1.284, 7.454], [6.749, 1.617, 2.331], [7.039, 5.983, 8.768], [6.238, 9.975, 0.58], [8.974, 2.835, 0.083], [3.837, 2.539, 0.028]], "Ti": [[9.493, 9.005, 2.64], [7.583, 6.105, 1.724], [5.197, 5.991, 9.487], [7.512, 6.922, 7.311], [4.976, 4.436, 6.646], [5.132, 8.555, 1.363]]}}, "structure_relaxed_by_dft": {"cubic_cell_side_angstrom": 10.373, "positions_angstrom": {"Al": [[9.726, 6.656, 5.426], [9.757, 4.689, 8.079], [1.18, 7.504, 7.555], [2.226, 9.466, 1.448], [0.819, 9.052, 4.98], [8.664, 4.198, 3.693]], "Hf": [[7.901, 2.06, 6.432], [3.044, 3.894, 1.426], [0.043, 6.996, 0.009], [4.282, 7.539, 6.348], [5.045, 0.903, 6.793], [1.272, 1.762, 6.737], [5.218, 5.85, 3.808], [1.582, 4.647, 5.377], [10.274, 3.879, 1.034], [6.807, 9.0, 4.962], [2.562, 4.542, 8.703], [0.454, 1.504, 3.293], [7.165, 3.803, 9.456], [8.058, 1.18, 0.918], [6.647, 9.419, 8.987], [4.885, 1.372, 0.928], [1.986, 6.83, 2.797], [9.666, 9.864, 8.13], [3.417, 10.2, 4.18], [5.828, 2.289, 3.969], [2.765, 10.061, 8.676]], "O": [[7.742, 2.996, 4.682], [1.117, 6.458, 6.082], [10.034, 10.087, 4.088], [1.444, 3.723, 10.067], [9.433, 5.204, 9.79], [3.175, 10.278, 0.241], [4.712, 10.107, 2.592], [2.751, 8.396, 7.488], [0.002, 7.608, 3.921], [6.081, 5.87, 6.222], [8.368, 3.522, 7.8], [1.743, 0.217, 5.427], [7.143, 5.259, 3.379], [1.148, 5.816, 1.174], [0.967, 0.631, 8.494], [9.132, 5.141, 2.139], [1.407, 2.808, 2.01], [6.415, 2.049, 10.075], [7.052, 0.458, 7.492], [1.252, 6.108, 8.698], [0.639, 8.515, 9.102], [9.22, 6.09, 7.154], [3.674, 5.305, 10.294], [4.798, 10.212, 8.551], [8.28, 8.29, 8.352], [4.35, 2.683, 2.439], [7.715, 9.04, 3.188], [2.023, 0.283, 2.701], [0.737, 3.744, 7.41], [8.153, 7.625, 5.509], [6.045, 7.194, 2.132], [9.654, 0.215, 1.74], [0.84, 8.365, 1.533], [5.123, 4.026, 4.672], [5.914, 2.729, 6.642], [6.108, 8.238, 7.157], [2.415, 8.35, 4.327], [0.122, 8.66, 6.581], [3.074, 3.889, 6.763], [3.649, 5.917, 5.296], [5.391, 7.825, 9.954], [6.562, 5.029, 0.605], [3.35, 8.085, 1.706], [0.986, 2.664, 4.9], [9.648, 1.063, 6.707], [6.69, 0.686, 5.084], [5.318, 4.162, 8.533], [5.35, 7.746, 4.498], [8.748, 7.531, 1.131], [4.186, 1.518, 4.925], [9.755, 4.957, 4.866], [4.056, 6.145, 7.906], [4.553, 9.568, 5.789], [9.339, 2.738, 2.684], [3.79, 5.616, 2.476], [8.44, 0.05, 9.632], [1.689, 5.014, 3.504], [3.132, 1.295, 7.48], [6.649, 1.687, 2.237], [6.979, 5.922, 8.736], [6.24, 9.981, 0.587], [8.829, 2.814, 0.083], [3.748, 2.669, 10.356]], "Ti": [[9.427, 8.947, 2.653], [7.587, 6.09, 1.692], [5.132, 6.004, 9.431], [7.492, 6.852, 7.269], [4.94, 4.446, 6.574], [5.164, 8.564, 1.4]]}}, "run_times": ["melt and quench on the learned potential PET-MAD-S 1.6 (with VASP's single points, to correct its pressure), 6 runs (96 to 102 atoms): 5,588 to 12,072 s each on 4 vCPUs (AMD EPYC).", "r²SCAN+rVV10 relaxation in VASP, 6 runs (96 to 102 atoms): 594 to 2,069 s each on 16 vCPUs (AMD EPYC, Intel Xeon).", "r²SCAN response to a field in VASP, 4 runs (96 to 102 atoms): 815 to 1,773 s each on 16 vCPUs (AMD EPYC, Intel Xeon).", "r²SCAN+rVV10 force constants in VASP, 4 runs (96 to 102 atoms): 577 to 1,248 s each on 16 vCPUs (AMD EPYC, Intel Xeon).", "r²SCAN+rVV10 elastic constants in VASP, 6 runs (96 to 102 atoms): 870 to 1,799 s each on 16 vCPUs (AMD EPYC, Intel Xeon).", "HSE06 levels in VASP, 4 runs (96 to 102 atoms): 182 to 347 s each on 16 vCPUs (AMD EPYC, Intel Xeon).", "r²SCAN optical spectrum in VASP, 4 runs (96 to 102 atoms): 507 to 1,001 s each on 16 vCPUs (AMD EPYC, Intel Xeon)."]}